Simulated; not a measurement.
{"formula": "Na5LiNi2(CO3)2(PO4)2", "space_group": "Pm", "property": "orbital make-up of the electronic states", "method": {"name": "r²SCAN+U (U = 2.4 eV on Ni), with Löwdin's projections of the states", "program": "our DFT code", "known_error": "In our tests on eleven compounds of Cr to Ni, VASP's U, which acts on other orbitals than our DFT code's, gave the d states 1 to 9 points more of the valence edge, in one made the lowest empty state another band's, and moved the d states' centre up by up to 0.4 eV and the anion's p down by up to 0.6 in the five where those were compared, while another choice of orbitals often changes a share by 10 to 60% of itself."}, "notes": ["Our DFT code projects the states on free atoms' orbitals, made orthogonal by Löwdin's method, and our own script averages over energy, so counts and shares are approximate.", "A shell's centre is the mean energy of the middle 80% of its filled states, over all its element's atoms, and its marks are the means around their 10% and 90% points. Its count includes its share of the bonds, so a formally empty shell has one too.", "What a shell has below the lowest energy that is counted, as in the 2s bands of N, O and F, is left out, so its count can be short.", "Energies are from the valence-band top, and states are counted down to −12 eV. A shell may have gaps between its marks, so its centre is a mean and needn't be a level. Weight in a distant band can pull a mark far out, and the centre too.", "The U lowers the filled states of the shell that it acts on and raises the empty ones, so these figures depend on its size.", "The shares of the highest filled and the lowest empty state are means over any states that are degenerate with them. Those within 0.3 eV can differ, since a flatter band nearby can outweigh that state.", "The rest of the states lies in shells that aren't named, such as most elements' outer s, or in no orbital, as between the atoms. Most metals' empty p shells aren't projected on, so their neighbours' counts and shares take in part of that weight.", "The remaining notes are on the crystal's structure and ground state.", "In our tests on oxides of divalent Mn or Ni, the gap in r²SCAN with a U was mostly too narrow, by up to 1.8 eV.", "r²SCAN+U can choose the wrong magnetic order, or give one to a crystal that really has none."], "values": {"filled_shells": {"Ni 3d": {"electrons_per_atom": 8.2, "centre_eV": -2.33, "lower_mark_eV": -4.9, "upper_mark_eV": -0.7}, "C 2p": {"electrons_per_atom": 1.4, "centre_eV": -6.11, "lower_mark_eV": -6.6, "upper_mark_eV": -5.1}, "P 3p": {"electrons_per_atom": 1.1, "centre_eV": -5.14, "lower_mark_eV": -6.2, "upper_mark_eV": -2.7}, "O 2p": {"electrons_per_atom": 5.0, "centre_eV": -3.06, "lower_mark_eV": -6.8, "upper_mark_eV": -0.7}}, "shares_within_0.3_eV_of_the_valence_band_top_percent": {"O 2p": 81, "Ni 3d": 17, "the rest": 2}, "shares_within_0.3_eV_of_the_conduction_band_bottom_percent": {"Ni 3d": 86, "O 2p": 9, "P 3p": 1, "the rest": 4}, "shares_of_the_highest_filled_state_percent": {"O 2p": 81, "Ni 3d": 17, "the rest": 2}, "shares_of_the_lowest_empty_state_percent": {"Ni 3d": 86, "O 2p": 9, "P 3p": 1, "the rest": 4}}, "structure": {"cell": {"a": 5.084, "b": 6.598, "c": 8.695, "beta": 92.28}, "sites": [["Na", "1a", 0, 0, 0], ["Na", "2c", 0.0291, 0.2572, 0.6507], ["Na", "2c", 0.5114, 0.2435, 0.1865], ["Li", "1b", 0.5465, 0.5, 0.8111], ["Ni", "1a", 0.5506, 0, 0.5727], ["Ni", "1b", 0.9872, 0.5, 0.2635], ["C", "1a", 0.4909, 0, 0.8558], ["C", "1b", 0.0706, 0.5, 0.9699], ["P", "1a", 0.0505, 0, 0.3327], ["P", "1b", 0.4869, 0.5, 0.505], ["O", "1a", 0.2864, 0, 0.763], ["O", "1a", 0.3524, 0, 0.3659], ["O", "1a", 0.4685, 0, 0.0013], ["O", "1a", 0.7186, 0, 0.7955], ["O", "1a", 0.9133, 0, 0.486], ["O", "1b", 0.1565, 0.5, 0.8334], ["O", "1b", 0.1864, 0.5, 0.4692], ["O", "1b", 0.2377, 0.5, 0.0863], ["O", "1b", 0.6277, 0.5, 0.3526], ["O", "1b", 0.8224, 0.5, 0.9952], ["O", "2c", 0.562, 0.3158, 0.6078], ["O", "2c", 0.9744, 0.1868, 0.2329]], "relaxed_in": "r²SCAN+U (U = 2.4 eV on Ni)", "starting_structure": "a calculated one from the Materials Project"}, "ground_state": {"method": "r²SCAN+U", "program": "our DFT code", "energy_above_hull_meV_per_atom": 13, "magnetic_order": "antiferromagnetic"}, "run_times": {"this_property": ["Our DFT code, r²SCAN+U single point with density of states (52 atoms, 3×3×3 k-mesh, 7×7×7 k-mesh for the density of states, spin-polarised): 11 min on 16 vCPUs (Intel Xeon)."]}}